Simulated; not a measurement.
{"formula": "Nb2Fe3Ru", "space_group": "P6_3/mmc", "property": "optical response and colour of a metal", "method": {"name": "r²SCAN", "program": "dft", "known_error": "In our tests on 21 metals, its reflectance near 633 nm missed the measured one by 4 percentage points in the median, but by 19 to 28 in copper, TiN and AuAl₂, and in an earlier test by 38 in VN."}, "notes": ["The spectrum is that of independent particles, without local fields or spin–orbit coupling. The free electrons' damping isn't calculated, but taken as 0.1 eV. The transitions between bands are smeared by 0.1 eV, and their lifetimes, which would smooth peaks and dips, are left out.", "A reflectance is a flat surface's at normal incidence, and the colour is that of its mirror reflection in daylight. They and ε are means over polarisations. The film is free-standing and has that mean ε, and the sunlight is AM1.5G. The sphere is far smaller than the wavelength, and a value for a range is a mean over photon energy. The dip is the lowest clear local minimum from 390 to 750 nm, and its place is only rough.", "These are the figures of the magnetic order that is given, and can change much with that order. The plasma energy and colour can be far off if the moments are false.", "The lowest plasmon is taken as the first energy at which ε₁ rises through zero with an ε₂ under 2, or under 5 if that zero is sharp. The strongest peak of energy loss can lie far higher. Over 8 eV ε₁ often grazes zero, so the plasmon can be many eV wide, and another zero could have counted. Its energy hasn't been tested against measurement.", "The remaining notes are on the crystal's structure and ground state.", "r²SCAN puts the magnetic metals Cr, Fe and Co too low in energy beside many of their compounds, so one that has been made can seem unstable, most of all where that element is among its competing phases.", "r²SCAN can give a metal moments that are too large, or that the real one lacks, and can choose the wrong order."], "values": {"unscreened_plasma_energy_of_free_electrons_eV": 2.12, "least_unscreened_plasma_energy_over_polarisations_eV": 1.84, "polarisation_of_plasmon_and_onset": "along c", "lowest_plasmon_eV": 9.49, "interband_onset_eV": null, "reflectance_percent": {"450 nm": 58, "550 nm": 61, "633 nm": 62, "650 nm": 63}, "permittivity_at_633_nm": {"ε1": -2.6, "ε2": 32}, "dip_in_reflectance": {"wavelength_nm": 430, "reflectance_percent": 57}, "interband_ε2": {"0.5 eV": 145, "0.75 eV": 78, "1 eV": 63, "1.25 eV": 51, "1.5 eV": 40, "2 eV": 31, "3 eV": 23, "5 eV": 9.9}, "plasmonic_quality_−ε1/ε2_at_633_nm": 0.08, "colour_CIELAB": {"L*": 82, "a*": 1, "b*": 3, "C*": 3}, "sunlight_absorbed_by_an_opaque_piece_percent": 35, "daylight_through_a_10_nm_film_percent": 15, "width_of_hyperbolic_range_eV": 0.0, "absorption_of_a_small_sphere_in_water_um2_per_um3": {"400 to 700 nm": 10, "700 to 1350 nm": 3.2}, "mean_interband_ε2_from_800_to_2500_nm": 69}, "structure": {"cell": {"a": 4.896, "c": 8.168}, "sites": [["Nb", "4f", "1/3", "2/3", 0.0579], ["Fe", "6h", 0.8281, 0.6562, 0.25], ["Ru", "2a", 0, 0, 0]], "relaxed_in": "r²SCAN", "starting_structure": "a calculated one from the Alexandria database"}, "ground_state": {"method": "r²SCAN", "program": "dft", "energy_above_hull_meV_per_atom": 54, "magnetic_order": "antiferromagnetic"}, "notes_on_the_results": {"notes": ["The free electrons' plasma energy is 2.12 eV (1.8 across c and 2.6 along c). The plasmon is given for light polarised along c, where the crystal conducts best. That polarisation's ε₁ first rises through zero at 0.30 eV, but with an ε₂ of 190 that is too damped to count as a plasmon. The lowest zero that is sharp, or has little loss, is the plasmon at 9.49 eV.", "For light polarised along c, the ε₂ of the transitions between bands is already over 1 at 0.3 eV, the lowest energy that is looked at, so no onset is given. A clear window, in which it stays under 1 just above the plasmon, is looked for only where the plasmon lies under 5 eV.", "The absorption of a small sphere of it in water has no strong, clear peak between 0.5 and 5 eV, but rises to 50 μm² per μm³ by 5 eV. The sphere's plasmon needs ε₁ near −3.5 and a small ε₂.", "From 1.41 eV to 1.76 eV, ε₁ is negative for one polarisation and positive for another, and that is the widest of several such stretches. But to count as hyperbolic it has to be larger in size than ε₂ in both, and no such range is 0.05 eV wide. Within that stretch it comes nearest at 1.64 eV, where ε is −5.3 + 39i across c and 4.2 + 36i along c."]}, "run_times": {"this_property": ["r²SCAN single point with independent-particle optics (12 atoms, 600 k-points, 204 bands, k·p interpolation between the k-points, spin-polarised): 1.9 min on 16 vCPUs (AMD EPYC)."]}}